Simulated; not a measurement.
{"formula": "Ba2FeO4", "space_group": "Pnma", "property": "relaxed structure and formation energy", "method": {"name": "r²SCAN+U (U = 2.5 eV on Fe)", "program": "dft", "known_error": "On oxides and halides with a U in our tests, it missed measured formation enthalpies by 0.03 eV per atom and volumes by 1% on average. Its competing phases and elements may have used any of our builds. Put on one zero, their energies agreed within 0.13 meV per atom in nine of ten, but about one magnetic run in fifty ended in another state."}, "notes": ["A learned potential took the relaxation's first steps, and DFT finished it. No distortion of lower symmetry was looked for, except any that an order of spins or orbitals brings, so the crystal may be unstable against one.", "The hull is built from a list of measured and predicted phases of these elements, in the same method. Most of those were relaxed by a learned potential and then loosely by DFT, which in a few left the potential's cell as it was.", "The energies of the metals with a U, and of O₂, F₂ and Cl₂, each have a shift that is fitted to measured formation enthalpies.", "A label such as Ba1 counts that element's sites, in the structure's order.", "The formation energy is relative to bcc Ba, Fe's fitted energy and O₂'s fitted energy.", "Its gap is called direct or indirect in the zone of the magnetic cell, which is twice as large as the crystal's primitive cell and folds its bands.", "In our tests on oxides, the gap in r²SCAN with a U missed measured ones by 0.5 eV on average, and was about as often too wide as too narrow.", "r²SCAN+U can choose the wrong magnetic order, or give one to a crystal that really has none."], "caution": "Some of these results are doubtful; see the notes after them.", "values": {"formation_energy_eV_per_atom": -2.405, "energy_above_hull_meV_per_atom": 39, "band_gap_eV": 1.19, "gap_is_direct": true, "least_direct_gap_eV": 1.19, "density_g_per_cm3": 5.57, "volume_Å3_per_atom": 16.82, "magnetic_order": "antiferromagnetic", "kind_of_order_is_decided_in_this_method": true, "net_moment_μB_per_formula_unit": 0.0, "dimensions_of_bonding": 3, "is_polar": false, "nearest_neighbours_Å": {"Fe–O": 1.77, "Ba–O": 2.63}, "neighbours": {"Ba1": "9 O at 2.69 to 3.18 Å", "Ba2": "11 O at 2.63 to 3.44 Å and 1 Fe at 3.31 Å", "Fe": "4 O (2 at 1.77, 1 at 1.78 and 1 at 1.81 Å) [FeO₄ tetrahedron, angles 99 to 128°]", "O1": "1 Fe at 1.81 Å and 5 Ba at 2.70 to 3.00 Å", "O2": "1 Fe at 1.78 Å and 5 Ba (1 at 2.63 and 4 at 3.12 to 3.40 Å)", "O3": "1 Fe at 1.77 Å and 5 Ba (3 at 2.69 to 2.72 and 2 at 3.25 to 3.44 Å)"}, "shortest_distances_of_other_pairs_Å": {"Ba–Ba": 3.91}, "lowest_mixture_of_other_formulas": [{"formula": "Ba3Fe2O6", "space_group": "I4/mmm", "share_of_atoms": 0.786, "formation_energy_eV_per_atom": -2.464, "structure_is_by_analogy": true}, {"formula": "BaO2", "space_group": "I4/mmm", "share_of_atoms": 0.214, "formation_energy_eV_per_atom": -2.186, "structure_is_from": "the Materials Project"}], "energy_above_that_mixture_meV_per_atom": -1}, "structure": {"cell": {"a": 7.663, "b": 5.988, "c": 10.262}, "sites": [["Ba", "4c", 0.0034, 0.25, 0.197], ["Ba", "4c", 0.151, 0.25, 0.5789], ["Fe", "4c", 0.2196, 0.25, 0.9182], ["O", "4c", 0.3302, 0.25, 0.0737], ["O", "4c", 0.4912, 0.25, 0.6124], ["O", "8d", 0.2103, 0.0131, 0.3582]], "relaxed_in": "r²SCAN+U (U = 2.5 eV on Fe)", "before_relaxation": {"source": "a guess, made by putting other elements into another crystal's structure, and relaxing or resizing it with learned potentials", "space_group": "Pnma", "cell": {"a": 7.593, "b": 5.933, "c": 10.382}, "sites": [["Ba", "4c", 0.0022, 0.25, 0.1958], ["Ba", "4c", 0.1475, 0.25, 0.5799], ["Fe", "4c", 0.2189, 0.25, 0.9202], ["O", "4c", 0.3282, 0.25, 0.0742], ["O", "4c", 0.4901, 0.25, 0.6116], ["O", "8d", 0.2061, 0.0112, 0.3591]]}}, "notes_on_the_results": {"notes": ["Through its 9 O, Ba1 shares faces with 8 Ba, edges with 2 Ba and 3 Fe, and corners with 6 Ba and 3 Fe. Through its 11 O, Ba2 shares faces with 10 Ba and 2 Fe, edges with 2 Fe, and corners with 10 Ba and 1 Fe. Through its 4 O, Fe shares faces with 2 Ba, edges with 5 Ba, and corners with 4 Ba.", "The crystal lies 39 meV per atom above another structure of this formula, one from our own calculations in space group Cmce. That structure has a formation energy of −2.443 eV per atom and 15.1 Å³ per atom, and is listed with 14 atoms in its primitive cell. On its own mesh of k-points, that structure's gap is 1.2 eV in r²SCAN+U (a full calculation may find another magnetic order, and a gap that differs by about 1 eV).", "Another structure of this formula, a measured one (COD 4318033) in space group P2_1/c, lies 4 meV per atom below the crystal, which counts as a tie, and has nearly the same volume.", "The relaxed crystal is itself among the listed phases, one built by analogy with a form of Ba₂CoO₄.", "In rougher runs, whose k-points may differ, another magnetic order lies only 2.6 meV per Fe above the one that is given, and has a gap in r²SCAN+U that is about 0.3 eV narrower.", "Occupations of the d shells' natural orbitals, out of 1 for each spin, with U = 2.5 eV on Fe: Fe, majority 0.99 × 4, 0.66 and minority 0.37, 0.30, 0.28, 0.21, 0.19.", "The electrons with a U may settle in several states, and this is the lowest that a search found in this cell."]}, "run_times": {"relaxation_and_ground_state": ["The learned potential PET-OMat, first guess at the structure, which DFT may not use (28 atoms): 8 s on 4 vCPUs (Intel Xeon).", "r²SCAN+U single point, 4 runs (28 atoms): from 15 s (36 k-points, light settings) to 42 s (24 k-points, spin-polarised) on 4 vCPUs, summing to 2.1 min.", "r²SCAN+U single point, 17 runs (spin-polarised): from 12 s (28 atoms, 36 k-points, light settings) to 70 s (56 atoms, 48 k-points) on 16 vCPUs (AMD EPYC), summing to 6.7 min.", "r²SCAN+U search for the lowest filling of the orbitals (28 atoms, 8 k-points, spin-polarised, light settings): 73 s on 4 vCPUs (AMD EPYC).", "r²SCAN+U search for the lowest filling of the orbitals (56 atoms, 4 k-points, spin-polarised, light settings): 28 s on 16 vCPUs (AMD EPYC).", "r²SCAN+U relaxation (28 atoms, 54 k-points, spin-polarised, 6 steps): 34 s on 16 vCPUs (AMD EPYC).", "r²SCAN+U single point with band energies, 2 runs (56 atoms, 48 k-points, spin-polarised): 2.1 min (bands at 60 k-points) and 4.3 min (bands at 25 k-points) on 16 vCPUs (AMD EPYC).", "Together these used 4.0 vCPU-hours."]}}